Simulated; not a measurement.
{"formula": "RbSc(SeO3)2", "space_group": "P6_3mc", "property": "relaxed structure and ground state", "method": {"name": "BEEF-vdW", "program": "VASP 6.6.1", "in_general": "The crystal is relaxed with density functional theory in VASP, a plane-wave PAW code, using BEEF-vdW, a nonlocal van der Waals functional that was trained on molecules, solids and surfaces, with spin. DFT starts from a learned potential's guess (PET-MAD or PET-OMat) where that lies near the starting structure, and from the starting structure too where the guess goes far. A few collinear magnetic orders are tried wherever a moment survives, and the relaxation keeps the starting symmetry unless such an order lowers it. All this is at 0 K, for perfectly ordered crystals, without zero-point energy, spin–orbit coupling or a Hubbard U. VASP gives the energies, forces and stresses, and our own optimiser moves the atoms and the cell, with the stress corrected for the finite cutoff."}, "structure": {"cell": {"a": 5.704, "c": 12.83}, "sites": [["Rb", "2b", "1/3", "2/3", 0], ["Sc", "2b", "1/3", "2/3", 0.3066], ["Se", "2a", 0, 0, 0.341], ["Se", "2b", "1/3", "2/3", 0.6553], ["O", "6c", 0.1564, 0.8436, 0.4029], ["O", "6c", 0.4916, 0.5084, 0.7109]], "relaxed_in": "BEEF-vdW", "starting_structure": "a measured one from the Crystallography Open Database", "before_relaxation": {"space_group": "P6_3mc", "cell": {"a": 5.593, "c": 12.233}, "sites": [["Rb", "2b", "1/3", "2/3", 0], ["Sc", "2b", "1/3", "2/3", 0.31], ["Se", "2a", 0, 0, 0.346], ["Se", "2b", "1/3", "2/3", 0.6551], ["O", "6c", 0.1559, 0.8441, 0.4097], ["O", "6c", 0.4894, 0.5106, 0.7129]]}}, "values": {"volume_Å3_per_atom": 18.07, "density_g_per_cm3": 3.53, "formation_energy_eV_per_atom": -1.756, "band_gap_eV": 4.15, "least_direct_gap_eV": 4.17, "magnetic_order": "none"}, "measured": ["Measured at 298 K: a = 5.593 Å and c = 12.233 Å (Song and Ok, Inorganic Chemistry, 2015; COD 4342920). The relaxed volume is 9.1% larger. In the measured cell, the relaxed fractional coordinates put every atom within 0.05 Å of its measured place."], "notes_on_the_results": {"notes": ["Relaxed RbSc(SeO₃)₂: space group P6_3mc, 20 atoms in the primitive cell, 18.07 Å³ per atom, 3.53 g/cm³", "Neighbours: Rb has 9 O (6 at 3.11 and 3 at 3.21 Å). Sc has 6 O (3 at 2.12 and 3 at 2.14 Å) [ScO₆ octahedron]. Se1 has 3 O at 1.74 Å [SeO₃ trigonal pyramid]. Se2 has 3 O at 1.72 Å [SeO₃ trigonal pyramid]. O1 has 1 Se at 1.74 Å, 1 Sc at 2.14 Å (Se–O–Sc 118°) and 2 Rb at 3.11 Å. O2 has 1 Se at 1.72 Å, 1 Sc at 2.12 Å (Se–O–Sc 169°) and 1 Rb at 3.21 Å. The shortest Rb–Sc distance is 3.93 Å.", "Formation energy: −1.756 eV per atom, from bcc Rb (space group Im-3m), hcp Sc (space group P6_3/mmc, ferromagnetic in BEEF-vdW, unlike the real metal), trigonal Se (space group P3_121) and O₂ molecules.", "Magnetism: no moments survive from a start with parallel spins.", "Band gap (BEEF-vdW): 4.15 eV, indirect, from a point near k = (0.09, 0.09, 0) to Γ. At their nearest, the two edges' k-points lie 0.20 Å⁻¹ apart. The least direct gap is 4.17 eV, at Γ. Here k is in the reciprocal axes of the conventional cell."]}, "run_times": {"this_calculation": ["VASP, BEEF-vdW single point, 2 runs (20 atoms): 91 s (81 k-points) and 2.0 min (32 k-points, spin-polarised, light settings) on 32 vCPUs.", "The learned potential PET-OMat, finite-difference Hessian to precondition DFT's relaxation (20 atoms): 10 s on 4 vCPUs (AMD EPYC).", "VASP, BEEF-vdW relaxation (20 atoms, 32 k-points, 4 steps): 5.1 min on 32 vCPUs (AMD EPYC).", "VASP, BEEF-vdW single point with band energies (20 atoms, 32 k-points, bands at 70 k-points): 9.4 min on 32 vCPUs (AMD EPYC).", "Together these used 9.6 vCPU-hours."]}}